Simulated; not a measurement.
{"formula": "Ti2MnPt2CuGa2", "space_group": "P-4m2", "property": "Bader charges", "method": {"name": "r²SCAN, with Bader's analysis of the density", "program": "our DFT code", "known_error": "In our tests on over 100 crystals, our DFT code's and VASP's mean charges of an element differed by 0.01 e in the median, and by about 0.3 e at most, in perchlorates, where our DFT code's match a calculation with all the electrons."}, "notes": ["Sites are numbered by element in the order of the structure's list, and are given only where an element's atoms differ by 0.05 e or more.", "A Bader charge is not an oxidation state: in a salt it's usually smaller, and in an alloy it also counts how the atoms share the space.", "Our own script averages the atoms' charges, and gives any maximum of the density on a bond between two like atoms of a non-metal or metalloid to those atoms.", "Electrons between the atoms, as in an electride, count as an atom's unless the density has a maximum there.", "The values leave out spin–orbit coupling.", "The remaining notes are on the crystal's structure and ground state.", "r²SCAN can give a metal moments that are too large, or that the real one lacks, and can choose the wrong order."], "values": {"mean_charges_e": {"Ti": 1.43, "Mn": 0.3, "Pt": -1.67, "Cu": -0.25, "Ga": 0.22}, "charges_of_unlike_sites_e": {"Pt1": -1.71, "Pt2": -1.63}, "mean_basin_volumes_Å3": {"Ti": 9.7, "Mn": 12.7, "Pt": 22.0, "Cu": 13.3, "Ga": 13.3}}, "structure": {"cell": {"a": 4.321, "c": 6.21}, "sites": [["Ti", "2g", 0, 0.5, 0.2549], ["Mn", "1a", 0, 0, 0], ["Pt", "1b", 0.5, 0.5, 0], ["Pt", "1d", 0, 0, 0.5], ["Cu", "1c", 0.5, 0.5, 0.5], ["Ga", "2g", 0, 0.5, 0.7466]], "relaxed_in": "r²SCAN", "starting_structure": "a calculated one from the Open Quantum Materials Database"}, "ground_state": {"method": "r²SCAN", "program": "our DFT code", "energy_above_hull_meV_per_atom": 79, "magnetic_order": "antiferromagnetic"}, "run_times": {"this_property": ["Our DFT code, r²SCAN single point with Bader charges (16 atoms, 360 k-points, spin-polarised): 86 s on 16 vCPUs (AMD EPYC)."]}}